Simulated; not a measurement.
{"formula": "Ag3RhF6", "space_group": "C2/m", "property": "orbital make-up of the electronic states", "method": {"name": "r²SCAN, with Löwdin's projections of the states", "program": "our DFT code", "known_error": "In our tests on 61 crystals, our DFT code and VASP agreed within 0.05 eV on a centre and 1 point on a share nine times in ten, but another choice of orbitals often changes a share by 10 to 60% of itself, and typically moves a centre by 0.1 eV, or by 0.3 for an early metal's d and 0.7 for a metal's p."}, "notes": ["Our DFT code projects the states on free atoms' orbitals, made orthogonal by Löwdin's method, and our own script averages over energy, so counts and shares are approximate.", "A shell's centre is the mean energy of the middle 80% of its filled states, over all its element's atoms, and its marks are the means around their 10% and 90% points. Its count includes its share of the bonds, so a formally empty shell has one too.", "What a shell has below the lowest energy that is counted, as in the 2s bands of N, O and F, is left out, so its count can be short.", "Energies are from the valence-band top, and states are counted down to −12 eV. A shell may have gaps between its marks, so its centre is a mean and needn't be a level. Weight in a distant band can pull a mark far out, and the centre too.", "The shares of the highest filled and the lowest empty state are means over any states that are degenerate with them. Those within 0.3 eV can differ, since a flatter band nearby can outweigh that state.", "The remaining notes are on the crystal's structure and ground state.", "r²SCAN puts Cu's and Ag's filled d levels too high, so such a compound's gap is typically 1 to 2 eV too narrow, and can close."], "caution": "Some of these results are doubtful; see the notes after them.", "values": {"filled_shells": {"Ag 4d": {"electrons_per_atom": 9.9, "centre_eV": -1.72, "lower_mark_eV": -3.4, "upper_mark_eV": -1.1}, "Rh 4d": {"electrons_per_atom": 7.1, "centre_eV": -1.95, "lower_mark_eV": -6.4, "upper_mark_eV": -0.1}, "F 2p": {"electrons_per_atom": 5.6, "centre_eV": -4.74, "lower_mark_eV": -6.3, "upper_mark_eV": -2.2}}, "shares_within_0.3_eV_of_the_valence_band_top_percent": {"Rh 4d": 63, "F 2p": 24, "Ag 4d": 10, "the rest": 2}, "shares_within_0.3_eV_of_the_conduction_band_bottom_percent": {"Ag 4d": 7, "F 2p": 6, "Rh 4d": 1, "the rest": 86}, "shares_of_the_highest_filled_state_percent": {"Rh 4d": 50, "F 2p": 25, "Ag 4d": 20, "the rest": 5}, "shares_of_the_lowest_empty_state_percent": {"Ag 4d": 8, "F 2p": 5, "Rh 4d": 1, "the rest": 87}}, "structure": {"cell": {"a": 9.746, "b": 5.559, "c": 6.318, "beta": 126.3}, "sites": [["Ag", "2a", 0, 0, 0], ["Ag", "4i", 0.3005, 0, 0.8139], ["Rh", "2d", 0, 0.5, 0.5], ["F", "4i", 0.2717, 0, 0.4261], ["F", "8j", 0.0796, 0.2585, 0.7804]], "relaxed_in": "r²SCAN", "starting_structure": "a calculated one from the Alexandria database"}, "ground_state": {"method": "r²SCAN", "program": "our DFT code", "energy_above_hull_meV_per_atom": 0, "magnetic_order": "none"}, "notes_on_the_results": {"notes": ["The rest of the states lies in shells that aren't named, such as most elements' outer s, or in no orbital, as between the atoms. At the conduction-band bottom it is so large that the named shells are a poor description. Most metals' empty p shells aren't projected on, so their neighbours' counts and shares take in part of that weight."]}, "run_times": {"this_property": ["Our DFT code, r²SCAN single point with density of states (10 atoms, 6×6×6 k-mesh, 12×12×12 k-mesh for the density of states): 34 s on 16 vCPUs (AMD EPYC)."]}}